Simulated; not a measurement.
{"film": "amorphous GeO₂", "guest": "Rb", "method": "Plane-wave PAW DFT in our DFT code, at Γ, in fixed periodic cells with one added atom of the guest. Many starts were proposed by a learned potential, and r²SCAN found every structure here, with a cutoff of 330 eV, coarse grids and a held total spin. Energies are single points at those structures, with a free spin and the program's search for lower electronic states, in r²SCAN, r²SCAN+rVV10 and PBEsol at 570 eV, and in HSE06 and DD-PBE0 at 510 eV. (The cutoffs are smooth, and the program's warnings quote their upper ends, 10% higher.) Another method may prefer another site, spin or path than r²SCAN's. DD-PBE0 is PBE0 with 1/ε∞ of exact exchange, here 0.4. A full shell with a wide gap was tested for a magnetic state only in r²SCAN. There is no spin–orbit coupling, and no thermal or zero-point term. A cell's highest filled and lowest empty Kohn–Sham levels are given where they lie at the guest, shifted for its images, which can put them outside the gap.", "cells": "The film is modelled by 6 periodic cells, with no surface, which were chosen from 11 for a low energy and a wide gap. First the learned potential PET-MAD-S 1.6 quenched them from the melt at a median rate of about 60 K/ps, with springs to keep hot anions from pairing. r²SCAN, in an earlier build of our DFT code, then aged each by keeping whichever of over 100 local disturbances lowered it, and r²SCAN+rVV10 relaxed it to zero stress. This record uses 2 of them.", "check_against_measurements": "We found no measured energy of solution or charge level to check these against. Ten ions' bonds in silica, two silicate glasses and As₂Se₃ were a mean of 3.7% from those in X-ray absorption, and mostly too long, which missed our mark of 3%. The measured ions have compensating charges nearby, which these lack, and six are in a glass of another composition.", "known_errors": "Cells scatter by a median 0.14 eV, and in 10 trials another seed's first search moved the stablest energy by a mean of 0.15 eV (each about 6% of a typical one), and at worst by 0.65 eV. In cells four times as large, 9 energies at charge +1 moved by a mean of 0.02 eV (about 1%), 16 at +2 by 0.10 eV (2%), and 10 at higher charges by 0.25 eV (5%), and at worst by 0.53 eV. About a tenth of charged sites have a potential that is centred away from the guest, and can be further off. VASP's r²SCAN, at the same structures, differed from 21 energies of solution by a mean of 0.04 eV (1.5%). A search twice as hard found a site over 0.1 eV lower for 16 of 81 charges, and ended that much higher for 3. Real films have rarer and deeper sites, and other defects, than a few small cells do, and their density may differ.", "film_alone": {"atoms_in_a_cell": {"Ge": 36, "O": 72}, "density_g_per_cm3": 3.45, "r²SCAN_permittivity_at_Γ_as_a_median_of_three_cells": {"static": 5.12, "optical": 2.5}, "gap_at_Γ_eV": {"r²SCAN": 4.08, "r²SCAN+rVV10": 4.04, "PBEsol": 3.39, "HSE06": 5.33, "DD-PBE0": 7.73}}, "definitions": "An energy of solution is that of moving one atom from its own crystal (bcc Rb, relaxed in each semilocal method on a dense mesh), or from the vacuum, to the lowest site found in a cell. Any electrons go to or from the middle of that method's gap. A real contact sets another Fermi level, and each eV higher adds the charge × 1 eV, so a negative energy needn't mean that the metal dissolves. A charge is the whole cell's, and needn't be the guest's oxidation state. Its images are corrected by Kumagai and Oba's scheme. Charges from 0 to +1 were tried. A learned potential relaxed over 100 starts in a cell, in its voids and its bonds, and at each charge r²SCAN relaxed the lowest few and some others. The guest replaces no atom, so a slow reaction with the film could end lower. A charge has values only if r²SCAN leaves no loose electron, hole or spin in the film in at least half of the cells, though the film's own bonds may take up or give a pair of electrons. A level under 0 or over the gap lies in a band. Two of the film's atoms count as bonded up to 0.33 Å over their covalent radii's sum, unless both are Si, Ge, B or P and they share two or more N, O or C neighbours. A bond is listed as broken or made only if their distance also changes by over 0.5 Å, and a metal's contacts with metals, Si or Ge aren't listed.", "stablest_charge_at_mid-gap": {"r²SCAN": "+1", "r²SCAN+rVV10": "+1", "PBEsol": "+1", "HSE06": "+1", "DD-PBE0": "+1"}, "its_mean_energy_of_solution_eV": {"from_its_crystal": {"r²SCAN": -4.1, "r²SCAN+rVV10": -4.29, "PBEsol": -3.82}, "from_the_free_atom": {"r²SCAN": -4.84, "r²SCAN+rVV10": -5.12, "PBEsol": -4.65, "HSE06": -4.82, "DD-PBE0": -5.09}}, "references'_moments_μB": {"the_free_atom": 1.0}, "methods_agree_on": {"the_sign_from_its_crystal": true, "the_sign_from_the_free_atom": true}, "by_charge": {"+1": {"mean_from_its_crystal_eV": {"r²SCAN": -4.1, "r²SCAN+rVV10": -4.29, "PBEsol": -3.82}, "mean_from_the_free_atom_eV": {"r²SCAN": -4.84, "r²SCAN+rVV10": -5.12, "PBEsol": -4.65, "HSE06": -4.82, "DD-PBE0": -5.09}, "r²SCAN_lowest_sites": {"cell 1": {"from_its_crystal_eV": -4.17, "charge_correction_in_that_eV": 0.37, "film's_bonds_changed": "none", "neighbours_Å": "O 2.97, O 3.04, O 3.13, O 3.17, O 3.18, O 3.25, O 3.29", "guest's_Bader_charge_e": 0.92, "cell's_moment_μB": 0, "atoms_within_3.6_Å_of_the_guest_xyz": "O -1.91 -0.57 -2.21; O 1.54 2.35 1.15; O 0.36 -0.70 3.03; O 3.06 -0.78 -0.27; O -2.96 -0.77 0.87; O -1.10 2.54 1.70; O -1.97 2.10 -1.59; O -1.68 -3.05 -0.28"}, "cell 2": {"from_its_crystal_eV": -4.02, "charge_correction_in_that_eV": 0.38, "film's_bonds_changed": "none", "neighbours_Å": "O 2.92, O 3.01, O 3.02, O 3.12", "guest's_Bader_charge_e": 0.94, "cell's_moment_μB": 0, "atoms_within_3.6_Å_of_the_guest_xyz": "O -1.09 1.83 2.00; O 1.19 -2.15 -1.75; O 1.94 1.58 -1.70; O -0.07 -0.44 3.09"}}}}, "charges_with_no_value": {"0": "In r²SCAN an electron lies in the film, away from the guest, in most or all of the cells."}, "run_times": ["the guest's starting places, by geometry alone, 2 runs: 8 to 10 s each on 4 vCPUs (AMD EPYC 9755).", "relaxations with a learned potential, and not DFT, 8 runs (109 atoms): 4 to 26 s each on one shared H100.", "relaxations at each charge, in r²SCAN at the searches' cutoff, in our DFT code, 2 runs (109 atoms): 32 to 43 s each on one H100.", "single points in r²SCAN, then r²SCAN+rVV10, then PBEsol, with the search for lower states, in our DFT code, 4 runs (108 to 109 atoms): 54 to 119 s each on 8 vCPUs (AMD EPYC, AMD EPYC 9755).", "single points in HSE06, then DD-PBE0, with the search for lower states, in our DFT code, 2 runs (108 atoms): 15 s each on one H200.", "single points in HSE06, then DD-PBE0, with the search for lower states, in our DFT code, 2 runs (109 atoms): 21 to 35 s each on one H100.", "relaxations of the film with the guest taken out, in r²SCAN at the searches' cutoff, in our DFT code, 2 runs (108 atoms): 57 to 62 s each on 4 vCPUs (AMD EPYC 9755).", "the free atom in r²SCAN, in our DFT code (1 atoms): 24 s on 8 vCPUs (AMD EPYC).", "the free atom in r²SCAN+rVV10, in our DFT code (1 atoms): 31 s on 8 vCPUs (AMD EPYC).", "the free atom in PBEsol, in our DFT code (1 atoms): 10 s on 8 vCPUs (AMD EPYC).", "the free atom in HSE06, in our DFT code (1 atoms): 27 s on 8 vCPUs (AMD EPYC).", "the free atom in DD-PBE0, in our DFT code (1 atoms): 68 s on 8 vCPUs (AMD EPYC 9755).", "the guest's own crystal, relaxed in r²SCAN, in our DFT code (1 atoms): 12 s on 8 vCPUs (AMD EPYC).", "the guest's own crystal, relaxed in r²SCAN+rVV10, in our DFT code (1 atoms): 15 s on 8 vCPUs (AMD EPYC).", "the guest's own crystal, relaxed in PBEsol, in our DFT code (1 atoms): 9 s on 8 vCPUs (AMD EPYC)."]}